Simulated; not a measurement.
{"title": "Au dissolved in CuAl₂", "series": ["Au in intermetallic compounds, on a host atom's site", "Guests in CuAl₂, on the Al site", "Guests in CuAl₂, on the Cu site"], "method": "Plane-wave PAW DFT in our DFT code, in a neutral periodic cell of the ideal crystal, of fixed size, at 0 K, with no zero-point energy or spin–orbit coupling. The learned potential PET-MAD-S 1.6 proposed starting structures, and gives none of the values. r²SCAN relaxed them with quicker settings: a 2×2×2 k-mesh, a smearing of 0.2 eV, coarser grids, larger cores for a host's late metals, and plane waves that fade out around 390 eV. r²SCAN's energies are single points at those structures, on a 6×6×5 mesh (interpolated from a coarser one) with that cutoff at 450 eV and a search for lower electronic and magnetic states, and are extrapolated from a smearing of 0.1 eV to none. PBEsol, RPBE and optB86b-vdW gave single points on the coarse mesh, with spin only where r²SCAN has moments and with those structures stretched to each one's own lattice, and take r²SCAN's correction for the mesh.", "definitions": "A solution energy is that of putting one guest atom in the crystal, and is positive where that costs energy. The guest comes from face-centred cubic Au. A removed host atom goes to a reservoir at either of two limits. Each is where the host meets that pure element (face-centred cubic Cu; face-centred cubic Al) or, if that comes first, where the other element's vacancies cost nothing. Each method has its own limits, which are named as in r²SCAN. These are outer bounds, which ignore antisites, the host's other compounds and any that the guest would form. A relaxation volume is by how much the defect would swell the crystal at a fixed shape (which the bulk modulus also assumes), from the cell's pressure. The strain energy is roughly what that swelling would take off the solution energy, and hasn't been taken off. A route's highest saddle includes the making of any vacancy, and so is its activation energy in equilibrium, along its easiest direction. Routes and sites that aren't listed aren't compared, and may be lower.", "known_errors": "These solution energies haven't been checked against measurements. In compounds, activation energies were on average 51% off the measured ones, and 9 of 10 were too high. That misses our mark for the values. In tests, a final mesh 1.6 times as dense moved 9 solution energies by 0.03 eV on average (0.9% of their size, and 0.06 eV at most). Cells of twice the size moved 15 solution energies by 0.05 eV on average (1.4% of their size, and 0.19 eV at most). VASP in our DFT code's place moved 9 solution energies by 0.01 eV on average (0.3% of their size, and 0.03 eV at most).", "doubts": ["Some of these results are doubtful; see the notes after them."], "host": {"name": "CuAl₂", "structure": "the θ phase", "space_group": "I4/mcm (140)", "r²SCAN lattice constants, Å": [6.001, 6.001, 4.801], "r²SCAN bulk modulus, GPa": 114, "supercell": "96 sites, at least 12 Å from their images", "formation energy, eV per atom": {"r²SCAN": -0.16, "PBEsol": -0.17, "RPBE": -0.15, "optB86b-vdW": -0.16}, "r²SCAN mean Bader charges, e": {"Cu": -2.1, "Al": 1.06}, "r²SCAN chemical potentials, in eV from the pure elements'": {"Cu-rich": {"Cu": 0.0, "Al": -0.24}, "Al-rich": {"Cu": -0.48, "Al": 0.0}}}, "sites": {"on the Cu site": {"solution energy, eV": {"against pure Cu": {"r²SCAN": 0.0, "PBEsol": -0.15, "RPBE": -0.11, "optB86b-vdW": -0.14}, "Cu-rich": {"r²SCAN": 0.0, "PBEsol": -0.15, "RPBE": -0.11, "optB86b-vdW": -0.14}, "Al-rich": {"r²SCAN": -0.47, "PBEsol": -0.67, "RPBE": -0.56, "optB86b-vdW": -0.62}}, "agreement": "r²SCAN, PBEsol, RPBE and optB86b-vdW put its value against pure Cu from -0.15 to 0.00 eV.", "in r²SCAN": {"guest's nearest atoms' distances, Å": {"Cu": [2.49, 2.49], "Al": [2.64, 2.64, 2.64, 2.64, 2.64, 2.64, 2.64, 2.64]}, "guest's Bader charge, e": -3.11, "guest's Bader volume, Å³": 29.6, "guest's moment, μB": 0.0, "relaxation volume, Å³": 9.1, "those distances in the perfect crystal, Å": {"Cu": [2.4, 2.4], "Al": [2.56, 2.56, 2.56, 2.56, 2.56, 2.56, 2.56, 2.56]}, "guest's distance from the site, Å": 0.0, "largest move of a host atom, Å": 0.09, "strain energy of the fixed cell, eV": 0.02, "atoms around the guest (x y z from it, Å)": "Cu 0.00 0.00 -2.49; Cu 0.00 0.00 2.49; Al -0.98 -2.11 -1.25; Al 0.98 2.11 -1.25; Al -2.11 -0.97 1.25; Al 2.11 0.98 1.25; Al -2.11 0.96 -1.25; Al 2.11 -0.97 -1.25; Al 0.97 -2.11 1.26; Al -0.96 2.12 1.26"}}, "on the Al site": {"solution energy, eV": {"against pure Al": {"r²SCAN": 0.14, "PBEsol": 0.05, "RPBE": 0.1, "optB86b-vdW": 0.1}, "Cu-rich": {"r²SCAN": -0.1, "PBEsol": -0.21, "RPBE": -0.13, "optB86b-vdW": -0.14}, "Al-rich": {"r²SCAN": 0.14, "PBEsol": 0.05, "RPBE": 0.1, "optB86b-vdW": 0.1}}, "agreement": "r²SCAN, PBEsol, RPBE and optB86b-vdW put its value against pure Al from 0.05 to 0.14 eV, a spread of 64% of r²SCAN's value.", "in r²SCAN": {"guest's nearest atoms' distances, Å": {"Al": [2.6, 2.84, 2.84, 2.99, 2.99, 2.99, 2.99, 3.19, 3.19, 3.32, 3.32], "Cu": [2.69, 2.69, 2.69, 2.69]}, "guest's Bader charge, e": -1.37, "guest's Bader volume, Å³": 23.7, "guest's moment, μB": 0.0, "relaxation volume, Å³": 1.3, "those distances in the perfect crystal, Å": {"Cu": [2.56, 2.56, 2.56, 2.56], "Al": [2.7, 2.85, 2.85, 3.07, 3.07, 3.07, 3.07, 3.19, 3.19, 3.19, 3.19]}, "guest's distance from the site, Å": 0.16, "largest move of a host atom, Å": 0.1, "strain energy of the fixed cell, eV": 0.0, "atoms around the guest (x y z from it, Å)": "Al -1.84 1.84 0.00; Cu -0.90 -2.23 1.20; Cu 2.23 0.90 -1.20; Cu 2.23 0.90 1.20; Cu -0.90 -2.23 -1.20; Al 1.16 -1.16 -2.32; Al 1.16 -1.16 2.32; Al -1.80 -0.12 2.39; Al -1.80 -0.12 -2.39; Al 0.12 1.80 -2.39; Al 0.12 1.80 2.39; Al -2.94 -1.24 0.00; Al 1.24 2.94 0.00; Al 1.19 -3.10 0.00; Al 3.10 -1.19 0.00"}}}, "compared": {"Cu-rich": {"lowest of these sites": {"r²SCAN": "Al site", "PBEsol": "Al site", "RPBE": "Al site", "optB86b-vdW": "Al site"}, "each route's highest saddle over the guest on its lowest site, eV": {"by Al vacancies": {"r²SCAN": 1.38, "PBEsol": 1.61, "RPBE": 1.34, "optB86b-vdW": 1.39}}}, "Al-rich": {"lowest of these sites": {"r²SCAN": "Cu site", "PBEsol": "Cu site", "RPBE": "Cu site", "optB86b-vdW": "Cu site"}, "each route's highest saddle over the guest on its lowest site, eV": {"by Al vacancies": {"r²SCAN": 2.23, "PBEsol": 2.59, "RPBE": 2.22, "optB86b-vdW": 2.34}}}}, "notes_on_the_results": {"doubts": ["The route by Al vacancies has doubts, which its own record lists."]}, "run_times": ["r²SCAN relaxation of the perfect supercell, in our DFT code (96 atoms): 31 s on 16 vCPUs (AMD EPYC).", "r²SCAN single points at the full cutoff, on the fine mesh with a search for lower electronic states, and on the coarse mesh, in our DFT code, 3 runs (96 atoms): 420 to 545 s each on 16 vCPUs (AMD EPYC, Intel Xeon).", "single points in PBEsol, RPBE, optB86b-vdW, in our DFT code, 3 runs (96 atoms): 53 to 121 s each on 8 vCPUs (AMD EPYC, Intel Xeon).", "relaxations of a reference crystal or molecule in each functional, in our DFT code, 8 runs (1 to 6 atoms): 5 to 119 s each on 8 vCPUs (AMD EPYC).", "a search for single sites' forms with the learned potential PET-MAD-S 1.6, which only proposes structures, 2 runs (96 atoms): 66 to 67 s each on 4 vCPUs (AMD EPYC).", "r²SCAN relaxations of one site, in our DFT code, 2 runs (96 atoms): 30 to 44 s each on 8 vCPUs (AMD EPYC, Intel Xeon)."]}